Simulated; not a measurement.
{"formula": "ZnIn2Sn", "space_group": "P4/mmm", "property": "Bader charges", "method": {"name": "r²SCAN, with Bader's analysis of the density", "program": "our DFT code", "known_error": "In our tests on over 100 crystals, our DFT code's and VASP's mean charges of an element differed by 0.01 e in the median, and by about 0.3 e at most, in perchlorates, where our DFT code's match a calculation with all the electrons."}, "notes": ["A Bader charge is not an oxidation state: in a salt it's usually smaller, and in an alloy it also counts how the atoms share the space.", "Our own script averages the atoms' charges, and gives any maximum of the density on a bond between two like atoms of a non-metal or metalloid to those atoms.", "Electrons between the atoms, as in an electride, count as an atom's unless the density has a maximum there.", "The values leave out spin–orbit coupling.", "The remaining notes are on the crystal's structure and ground state.", "r²SCAN puts grey tin, the reference for Sn, about 0.1 eV per atom too far below white tin, the metal (against the real difference in Mehl et al., arXiv:2010.07168). So a metal's formation energy can be about 0.1 eV too high for each Sn atom, as our fit to measured intermetallics also finds, with a wide scatter. That changes its energy above the hull only where elemental Sn is a competing phase."], "values": {"mean_charges_e": {"Zn": -0.09, "In": 0.09, "Sn": -0.08}, "mean_basin_volumes_Å3": {"Zn": 18.4, "In": 24.0, "Sn": 27.9}}, "structure": {"cell": {"a": 3.288, "c": 8.725}, "sites": [["Zn", "1a", 0, 0, 0], ["In", "2h", 0.5, 0.5, 0.2171], ["Sn", "1b", 0, 0, 0.5]], "relaxed_in": "r²SCAN", "starting_structure": "a calculated one from the Alexandria database"}, "ground_state": {"method": "r²SCAN", "program": "our DFT code", "energy_above_hull_meV_per_atom": 141, "magnetic_order": "none"}, "run_times": {"this_property": ["Our DFT code, r²SCAN single point with Bader charges (4 atoms, 2,250 k-points): 16 s on 4 vCPUs (AMD EPYC)."]}}